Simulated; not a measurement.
{"formula": "TlMnSnBr6", "space_group": "P312", "property": "effective masses", "method": {"name": "r²SCAN+U+rVV10 without spin–orbit coupling or phonons, as the bare bands' conductivity masses, averaged over each edge's carriers at 300 K", "program": "The DFT code and BoltzTraP2 26.3.1"}, "notes": ["A carrier's mass is the harmonic mean over directions.", "The distance to the next band is the least at one k-point, among the states within 0.1 eV of the edge.", "Spin–orbit coupling on its heavy atoms can change the masses markedly.", "The moments are held in their order, which a real crystal may have lost at 300 K. Another order, even of nearly the same energy, can halve or double a heavy mass.", "These masses can depend strongly on the U, and with the same U two codes differed by a quarter in one of our tests. Real carriers in such a crystal may hop as small polarons, which are left out.", "The remaining notes are on the crystal's structure and ground state.", "In our tests on five chlorides and bromides, the gap in r²SCAN with a U was up to 1.5 eV too narrow.", "r²SCAN+U+rVV10 can choose the wrong magnetic order, or give one to a crystal that really has none."], "caution": "Some of these results are doubtful; see the notes after them.", "structure": {"cell": {"a": 7.059, "c": 6.985}, "sites": [["Tl", "1a", 0, 0, 0], ["Mn", "1d", "1/3", "2/3", 0.5], ["Sn", "1f", "2/3", "1/3", 0.5], ["Br", "6l", 0.0094, 0.3758, 0.2738]], "relaxed_in": "r²SCAN+U+rVV10 (U = 1.7 eV on Mn)", "starting_structure": "a calculated one from the Alexandria database"}, "values": {"electron_mass_mₑ": 12, "electron_masses_by_direction_mₑ": {"in the ab plane": 11, "along c": 16}, "electron_density_of_states_mass_mₑ": 8.0, "effective_density_of_conduction_states_at_300_K_per_cm3": 5.7e+20, "distance_to_the_next_conduction_band_of_its_spin_eV": 2.78, "hole_mass_mₑ": 9.9, "hole_masses_by_direction_mₑ": {"in the ab plane": 8.9, "along c": 13}, "hole_density_of_states_mass_mₑ": 10, "effective_density_of_valence_states_at_300_K_per_cm3": 8.2e+20, "distance_to_the_next_valence_band_of_its_spin_eV": 0.72}, "ground_state": {"method": "r²SCAN+U+rVV10", "program": "dft", "energy_above_hull_meV_per_atom": 85, "magnetic_order": "antiferromagnetic"}, "notes_on_the_results": {"notes": ["The gap of these bands, 0.36 eV, is well under HSE06's, 0.81, but HSE06 can overstate the gaps of such compounds, so either may be the nearer.", "The real crystal may be a metal, without these band edges.", "The magnetic cell is twice as large as the crystal's primitive cell. That folds the bands, so the next band can be the same one, brought from another wavevector."], "on_the_method": {"known_error": "We have no test on magnets or on bands as narrow as its electrons' and holes', whose masses depend strongly on the functional and the U, and whose real carriers often hop as small polarons."}}, "run_times": {"this_property": ["r²SCAN+U+rVV10 single point with band energies, 5 runs (18 atoms, 75 k-points, spin-polarised): from 9 s (bands at 2 k-points) to 4.2 min (bands at 320 k-points) on 16 vCPUs, summing to 8.8 min.", "BoltzTraP2, band interpolation and Boltzmann transport (18 atoms, 4 bands, 83 irreducible k-points): 3 s on 4 vCPUs (AMD EPYC).", "Together these used 2.4 vCPU-hours."]}}